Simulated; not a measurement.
{"formula": "Ti", "space_group": "P6_3/mmc", "property": "sound speeds, the Debye temperature, and rough estimates of the thermal conductivity", "method": {"name": "Christoffel's equation for sound, starting from the crystal as relaxed in BEEF-vdW", "program": "VASP 6.6.1", "run_in": "BEEF-vdW", "by_quantity": ["Debye temperature, longitudinal speed of sound, transverse speed of sound: BEEF-vdW, from the elastic constants"], "in_general": "The elastic constants, from strained cells in the ground state's own method, give the speeds and the Debye temperature. Cahill's model gives the conductivity of a glass, and Slack's formula a rough one for the crystal, with no scattering calculated and the anharmonicity guessed from Poisson's ratio. In our test on 51 measured crystals, with r²SCAN's elastic constants, Slack's was typically off by a factor of 2.6, either way. The ground state's own program gives the stresses. Our own scripts fit the elastic constants to them, and apply the published formulas."}, "values": {"longitudinal_sound_speed_of_a_polycrystal_in_km/s": 6.23, "shear_sound_speed_of_a_polycrystal_in_km/s": 3.23, "Debye_mean_of_the_sound_speeds_in_km/s": 3.62, "highest_sound_speed_in_any_direction_in_km/s": 6.47, "lowest_sound_speed_in_any_direction_in_km/s": 3.09, "acoustic_impedance_of_a_polycrystal_in_MRayl": 28.6, "Debye_temperature_from_the_elastic_constants_in_K": 416, "least_lattice_thermal_conductivity_at_300_K_by_Cahill's_model_in_W/(m_K)": 0.92, "lattice_thermal_conductivity_at_300_K_by_Slack's_formula_in_W/(m_K)": null}, "structure": {"cell": {"a": 2.934, "c": 4.648}, "sites": [["Ti", "2c", "1/3", "2/3", 0.25]], "relaxed_in": "BEEF-vdW", "starting_structure": "a measured one from the Crystallography Open Database"}, "notes_on_the_results": {"notes": ["Sound, from the elastic constants by VASP's BEEF-vdW: in a polycrystal 6.23 km/s lengthwise and 3.23 in shear, from a bulk modulus of 114 GPa, a shear modulus of 47.9 GPa and a density of 4.59 g/cm³. Its acoustic impedance is 28.6 MRayl.", "The three waves' speeds in km/s are 6.27, 3.25 and 3.09 along a; 6.47, 3.09 and 3.09 along c. Over all directions they range from 3.09 to 6.47.", "Debye temperature: 416 K, from a mean speed of 3.62 km/s, which is over the single crystal's directions and weights the slowest waves most.", "Cahill's model gives 0.92 W/(m K) at 300 K for the conductivity that its lattice would have as a glass, which is roughly the least that it could have.", "In BEEF-vdW it is a metal, whose electrons carry and scatter heat, so Slack's estimate is left out."]}, "run_times": {"this_calculation": ["The learned potential PET-OMat, finite-difference Hessian to precondition DFT's relaxation, 4 runs (2 atoms): 1 to 8 s each on 4 vCPUs (Intel Xeon), summing to 18 s.", "VASP, BEEF-vdW relaxation in a fixed cell for the elastic constants, 4 runs (2 atoms, 14,112 k-points): from 1.7 min (1 step) to 12 min (4 steps) on 16 vCPUs, summing to 25 min.", "Together these used 6.7 vCPU-hours."]}}